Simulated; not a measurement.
{"formula": "VWIr6", "space_group": "P-6m2", "property": "plasma frequency and Fermi velocity", "method": {"name": "r²SCAN", "program": "The DFT code and BoltzTraP2 26.3.1", "known_error": "In our tests on 28 metals, its plasma frequencies missed the measured ones by 13% in the median and were mostly too high, most of all in the magnets Fe and FeSn, at 1.7 and 2.6 times the measured."}, "notes": ["BoltzTraP2 interpolated the bands from 2376 irreducible k-points. The sums over the Fermi surface are at 300 K, without spin–orbit coupling. The plasma frequency is Drude's, unscreened. All electrons are taken to have one mean free path λ, which isn't calculated. Correlations that make electrons heavier are left out."], "values": {"plasma_frequency_eV": 4.85, "rms_fermi_velocity_1e5_m_per_s": 5.27, "resistivity_times_mean_free_path_1e-16_ohm_m2": 11.9, "lowest_plasma_frequency_eV": 4.51, "highest_plasma_frequency_eV": 5.46, "resistivity_times_mean_free_path_along_best_axis_1e-16_ohm_m2": 9.82, "resistivity_times_mean_free_path_along_worst_axis_1e-16_ohm_m2": 13.4}, "structure": {"cell": {"a": 5.47, "c": 4.361}, "sites": [["V", "1a", 0, 0, 0], ["W", "1d", "1/3", "2/3", 0.5], ["Ir", "3j", 0.5007, 0.4993, 0], ["Ir", "3k", 0.8343, 0.1657, 0.5]], "relaxed_in": "r²SCAN", "starting_structure": "a calculated one from the Open Quantum Materials Database"}, "ground_state": {"method": "r²SCAN", "program": "dft", "energy_above_hull_meV_per_atom": 0, "magnetic_order": "none"}, "notes_on_the_results": {"notes": ["The plasma frequency is 4.51 eV in the ab plane and 5.46 along c, with a root mean square of 4.85. On their own k-mesh, these sums have 0.46 states per eV and atom at the Fermi level.", "The resistivity times λ is 13.4 × 10⁻¹⁶ Ω m² in the ab plane and 9.82 along c, with a harmonic mean of 11.9."]}, "run_times": {"this_property": ["r²SCAN single point with band energies, 2 runs (8 atoms, 441 k-points): 19 s (bands at 72 k-points) and 26 s (bands at 152 k-points) on 4 vCPUs (AMD EPYC).", "r²SCAN single point with band energies, 8 runs (8 atoms, 441 k-points): from 14 s (bands at 363 k-points) to 25 s (bands at 1,188 k-points) on 16 vCPUs (AMD EPYC), summing to 2.5 min.", "BoltzTraP2, band interpolation and Boltzmann transport, 5 runs (8 atoms, 7 bands): from 6 s (72 irreducible k-points) to 63 s (2,376 irreducible k-points) on 4 vCPUs (AMD EPYC), summing to 1.7 min.", "Together these used 51 vCPU-minutes."]}}